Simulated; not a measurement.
{"series": "added HF, on Si₀.₅Ge₀.₅(100)-(2×1), with one H on each dimer atom", "what_changes": "the coverage", "about": "These values are gathered from the members' own records, and the series may have further members that aren't given here. A pair of members is compared in the methods that have both. The methods disagree on it if two put it in opposite orders, each by more than any stated margin, and it's otherwise too close to tell if one is within that margin. Signs are counted likewise. A percentage is null where the mean size is within the margin. Agreement between methods doesn't show that they're right.", "quantities": [{"quantity": "the mean energy of HF(g) → HF(surface, split or whole), in eV", "methods_and_checks": ["r²SCAN+rVV10, on the lowest structures that a search on learned potentials and DFT's relaxations found. A mean or a change counts from the starting surface. RPBE, rev-vdW-DF2 and HSE06 are single points on the r²SCAN+rVV10 structures and lattice, and of those only rev-vdW-DF2 has dispersion. The cell keeps the untreated lattice, so a modified layer can be strained. Energies have no zero-point, thermal or spin–orbit terms, and none is a barrier. Against measurements, r²SCAN+rVV10 overbound atoms on metals by a mean 12% of their bonds (28% for halogens), where RPBE erred by 5%, and its shifts of levels were off by 38%. Both missed our marks. No binding energy was checked on a semiconductor."], "members": [{"member": "0.8 per nm², or 1/8 for each (1×1) cell of the unreconstructed face", "note": "Back bonds broken in the cell: 1. Added atoms that lie beneath a neighbour: 0. Still whole: 0 of the 1 HF.", "r²SCAN+rVV10": -1.21, "RPBE": -0.68, "rev-vdW-DF2": -1.08, "HSE06": -0.9}, {"member": "1.6 per nm², or 1/4 for each (1×1) cell of the unreconstructed face", "note": "Back bonds broken in the cell: 2. Added atoms that lie beneath a neighbour: 0. Still whole: 0 of the 2 HF.", "r²SCAN+rVV10": -1.35, "RPBE": -0.81, "rev-vdW-DF2": -1.2, "HSE06": -1.04}, {"member": "2.4 per nm², or 3/8 for each (1×1) cell of the unreconstructed face", "note": "Back bonds broken in the cell: 4. Added atoms that lie beneath a neighbour: 0. Atoms other than H, N, O, S and halogens that lie over 1.2 Å from the starting places that they best match: 1 Si (up to 4.9 Å; 1 lifted by over 1.5 Å, and at most 2.2). Still whole: 0 of the 3 HF. New bonds among the surface's own atoms: 1 Ge–Si.", "r²SCAN+rVV10": -1.43, "RPBE": -1.01, "rev-vdW-DF2": -1.28, "HSE06": -1.2}, {"member": "3.3 per nm², or 1/2 for each (1×1) cell of the unreconstructed face", "note": "Back bonds broken in the cell: 5. Added atoms that lie beneath a neighbour: 0. Atoms other than H, N, O, S and halogens that lie over 1.2 Å from the starting places that they best match: 1 Si (up to 5.7 Å; 1 lifted by over 1.5 Å, and at most 2.4). Still whole: 0 of the 4 HF. New bonds among the surface's own atoms: 1 Ge–Si.", "r²SCAN+rVV10": -1.34, "RPBE": -0.87, "rev-vdW-DF2": -1.19, "HSE06": -1.09}, {"member": "4.9 per nm², or 3/4 for each (1×1) cell of the unreconstructed face", "note": "Back bonds broken in the cell: 7. Added atoms that lie beneath a neighbour: 0. Atoms other than H, N, O, S and halogens that lie over 1.2 Å from the starting places that they best match: 1 Ge (up to 2.3 Å) and 2 Si (up to 4.6 Å; 2 lifted by over 1.5 Å, and at most 2.2). Still whole: 0 of the 6 HF. New bonds among the surface's own atoms: 1 Ge–Si.", "r²SCAN+rVV10": -1.38, "RPBE": -0.96, "rev-vdW-DF2": -1.24, "HSE06": -1.15}], "agreement": {"margin": 0.03, "all methods": {"on_each_member's_sign": {"agree": 5, "disagree": 0}, "on_each_pair's_order": {"agree": 8, "disagree": 0, "too_close_to_tell": 2}}, "RPBE against r²SCAN+rVV10": {"on_each_member's_sign": {"agree": 5, "disagree": 0}, "on_each_pair's_order": {"agree": 8, "disagree": 0, "too_close_to_tell": 2}, "mean_difference": 0.476, "mean_absolute_difference_as_percent_of_the_mean_size": 35.5, "mean_absolute_difference_in_changes_between_members_as_percent_of_their_mean_size": 72.9}, "rev-vdW-DF2 against r²SCAN+rVV10": {"on_each_member's_sign": {"agree": 5, "disagree": 0}, "on_each_pair's_order": {"agree": 8, "disagree": 0, "too_close_to_tell": 2}, "mean_difference": 0.144, "mean_absolute_difference_as_percent_of_the_mean_size": 10.7, "mean_absolute_difference_in_changes_between_members_as_percent_of_their_mean_size": 10.4}, "HSE06 against r²SCAN+rVV10": {"on_each_member's_sign": {"agree": 5, "disagree": 0}, "on_each_pair's_order": {"agree": 8, "disagree": 0, "too_close_to_tell": 2}, "mean_difference": 0.266, "mean_absolute_difference_as_percent_of_the_mean_size": 19.8, "mean_absolute_difference_in_changes_between_members_as_percent_of_their_mean_size": 50.0}}}, {"quantity": "the rise of the vacuum level over the slab's inside, in eV", "methods_and_checks": ["r²SCAN+rVV10, on the lowest structures that a search on learned potentials and DFT's relaxations found. A mean or a change counts from the starting surface. RPBE, rev-vdW-DF2 and HSE06 are single points on the r²SCAN+rVV10 structures and lattice, and of those only rev-vdW-DF2 has dispersion. The cell keeps the untreated lattice, so a modified layer can be strained. Energies have no zero-point, thermal or spin–orbit terms, and none is a barrier. Against measurements, r²SCAN+rVV10 overbound atoms on metals by a mean 12% of their bonds (28% for halogens), where RPBE erred by 5%, and its shifts of levels were off by 38%. Both missed our marks. No binding energy was checked on a semiconductor. A rebuilt layer's shift of levels depends on the structure that its search ended in, which all the methods share. In 76 such layers a second search moved it by a mean 22% (0.24 eV) in r²SCAN+rVV10, and by up to 2 eV, with a change of sign. It moved 78 plain overlayers' shifts by a mean 4%, and seven of those by 0.05 to 0.5 eV."], "members": [{"member": "0.8 per nm², or 1/8 for each (1×1) cell of the unreconstructed face", "r²SCAN+rVV10": 0.07, "RPBE": 0.06, "rev-vdW-DF2": 0.07, "HSE06": 0.08}, {"member": "1.6 per nm², or 1/4 for each (1×1) cell of the unreconstructed face", "r²SCAN+rVV10": 0.2, "RPBE": 0.18, "rev-vdW-DF2": 0.19, "HSE06": 0.22}, {"member": "2.4 per nm², or 3/8 for each (1×1) cell of the unreconstructed face", "r²SCAN+rVV10": 0.42, "RPBE": 0.4, "rev-vdW-DF2": 0.41, "HSE06": 0.45}, {"member": "3.3 per nm², or 1/2 for each (1×1) cell of the unreconstructed face", "r²SCAN+rVV10": 0.5, "RPBE": 0.47, "rev-vdW-DF2": 0.49, "HSE06": 0.54}, {"member": "4.9 per nm², or 3/4 for each (1×1) cell of the unreconstructed face", "r²SCAN+rVV10": 0.69, "RPBE": 0.66, "rev-vdW-DF2": 0.68, "HSE06": 0.75}], "agreement": {"margin": 0.03, "all methods": {"on_each_member's_sign": {"agree": 5, "disagree": 0}, "on_each_pair's_order": {"agree": 10, "disagree": 0}}, "RPBE against r²SCAN+rVV10": {"on_each_member's_sign": {"agree": 5, "disagree": 0}, "on_each_pair's_order": {"agree": 10, "disagree": 0}, "mean_difference": -0.022, "mean_absolute_difference_as_percent_of_the_mean_size": 5.9, "mean_absolute_difference_in_changes_between_members_as_percent_of_their_mean_size": 3.2}, "rev-vdW-DF2 against r²SCAN+rVV10": {"on_each_member's_sign": {"agree": 5, "disagree": 0}, "on_each_pair's_order": {"agree": 10, "disagree": 0}, "mean_difference": -0.008, "mean_absolute_difference_as_percent_of_the_mean_size": 2.1, "mean_absolute_difference_in_changes_between_members_as_percent_of_their_mean_size": 1.3}, "HSE06 against r²SCAN+rVV10": {"on_each_member's_sign": {"agree": 5, "disagree": 0}, "on_each_pair's_order": {"agree": 10, "disagree": 0}, "mean_difference": 0.032, "mean_absolute_difference_as_percent_of_the_mean_size": 8.5, "mean_absolute_difference_in_changes_between_members_as_percent_of_their_mean_size": 7.8}}}, {"quantity": "the energy to take off GeH₂(g), in eV", "methods_and_checks": ["r²SCAN+rVV10. Each value is one local removal from the lowest structure that a search found, with ligands from within 5 Å. What stays behind was only relaxed, so a value is an upper bound, and can jump by several eV between members with the atom that was within reach and how well its hole heals. All the methods share those structures, so their agreement doesn't make such a jump a trend in etching. None has been checked against a measurement. RPBE, rev-vdW-DF2 and HSE06 are single points on the r²SCAN+rVV10 structures and lattice, and of those only rev-vdW-DF2 has dispersion. The cell keeps the untreated lattice, so a modified layer can be strained. Energies have no zero-point, thermal or spin–orbit terms, and none is a barrier."], "members": [{"member": "0.8 per nm², or 1/8 for each (1×1) cell of the unreconstructed face", "note": "Bonds cut: 1 Ge–Si and 1 Ge–Ge. It had 2 of its 2 ligands already.", "r²SCAN+rVV10": 4.14, "RPBE": 2.87, "rev-vdW-DF2": 3.5, "HSE06": 3.86}, {"member": "1.6 per nm², or 1/4 for each (1×1) cell of the unreconstructed face", "note": "Bonds cut: 2 Ge–Ge, 1 Ge–Si and 1 Si–H. It had 1 of its 2 ligands, and took 1 from other atoms.", "r²SCAN+rVV10": 3.92, "RPBE": 2.66, "rev-vdW-DF2": 3.28, "HSE06": 3.62}, {"member": "2.4 per nm², or 3/8 for each (1×1) cell of the unreconstructed face", "note": "Bonds cut: 2 Ge–Si. It had 2 of its 2 ligands already.", "r²SCAN+rVV10": 3.21, "RPBE": 2.08, "rev-vdW-DF2": 2.74, "HSE06": 2.83}, {"member": "3.3 per nm², or 1/2 for each (1×1) cell of the unreconstructed face", "note": "Bonds cut: 2 Ge–Si. It had 2 of its 2 ligands already.", "r²SCAN+rVV10": 3.11, "RPBE": 1.92, "rev-vdW-DF2": 2.64, "HSE06": 2.7}], "agreement": {"margin": 0.03, "all methods": {"on_each_member's_sign": {"agree": 4, "disagree": 0}, "on_each_pair's_order": {"agree": 6, "disagree": 0}}, "RPBE against r²SCAN+rVV10": {"on_each_member's_sign": {"agree": 4, "disagree": 0}, "on_each_pair's_order": {"agree": 6, "disagree": 0}, "mean_difference": -1.21, "mean_absolute_difference_as_percent_of_the_mean_size": 33.7, "mean_absolute_difference_in_changes_between_members_as_percent_of_their_mean_size": 12.9}, "rev-vdW-DF2 against r²SCAN+rVV10": {"on_each_member's_sign": {"agree": 4, "disagree": 0}, "on_each_pair's_order": {"agree": 6, "disagree": 0}, "mean_difference": -0.555, "mean_absolute_difference_as_percent_of_the_mean_size": 15.4, "mean_absolute_difference_in_changes_between_members_as_percent_of_their_mean_size": 17.9}, "HSE06 against r²SCAN+rVV10": {"on_each_member's_sign": {"agree": 4, "disagree": 0}, "on_each_pair's_order": {"agree": 6, "disagree": 0}, "mean_difference": -0.342, "mean_absolute_difference_as_percent_of_the_mean_size": 9.5, "mean_absolute_difference_in_changes_between_members_as_percent_of_their_mean_size": 12.4}}}, {"quantity": "the energy to take off SiF₃(g), in eV", "methods_and_checks": ["r²SCAN+rVV10. Each value is one local removal from the lowest structure that a search found, with ligands from within 5 Å. What stays behind was only relaxed, so a value is an upper bound, and can jump by several eV between members with the atom that was within reach and how well its hole heals. All the methods share those structures, so their agreement doesn't make such a jump a trend in etching. None has been checked against a measurement. RPBE, rev-vdW-DF2 and HSE06 are single points on the r²SCAN+rVV10 structures and lattice, and of those only rev-vdW-DF2 has dispersion. The cell keeps the untreated lattice, so a modified layer can be strained. Energies have no zero-point, thermal or spin–orbit terms, and none is a barrier."], "members": [{"member": "2.4 per nm², or 3/8 for each (1×1) cell of the unreconstructed face", "note": "Bonds cut: 1 Ge–Si. It had 3 of its 3 ligands already.", "r²SCAN+rVV10": 3.08, "RPBE": 2.55, "rev-vdW-DF2": 2.97, "HSE06": 2.92}, {"member": "3.3 per nm², or 1/2 for each (1×1) cell of the unreconstructed face", "note": "Bonds cut: 1 Ge–Si. It had 3 of its 3 ligands already.", "r²SCAN+rVV10": 3.09, "RPBE": 2.5, "rev-vdW-DF2": 2.98, "HSE06": 2.9}, {"member": "4.9 per nm², or 3/4 for each (1×1) cell of the unreconstructed face", "note": "Bonds cut: 1 Ge–Si. It had 3 of its 3 ligands already.", "r²SCAN+rVV10": 3.08, "RPBE": 2.44, "rev-vdW-DF2": 2.97, "HSE06": 2.86}], "agreement": {"margin": 0.03, "all methods": {"on_each_member's_sign": {"agree": 3, "disagree": 0}, "on_each_pair's_order": {"agree": 0, "disagree": 0, "too_close_to_tell": 3}}, "RPBE against r²SCAN+rVV10": {"on_each_member's_sign": {"agree": 3, "disagree": 0}, "on_each_pair's_order": {"agree": 0, "disagree": 0, "too_close_to_tell": 3}, "mean_difference": -0.587, "mean_absolute_difference_as_percent_of_the_mean_size": 19.0, "mean_absolute_difference_in_changes_between_members_as_percent_of_their_mean_size": null}, "rev-vdW-DF2 against r²SCAN+rVV10": {"on_each_member's_sign": {"agree": 3, "disagree": 0}, "on_each_pair's_order": {"agree": 0, "disagree": 0, "too_close_to_tell": 3}, "mean_difference": -0.11, "mean_absolute_difference_as_percent_of_the_mean_size": 3.6, "mean_absolute_difference_in_changes_between_members_as_percent_of_their_mean_size": null}, "HSE06 against r²SCAN+rVV10": {"on_each_member's_sign": {"agree": 3, "disagree": 0}, "on_each_pair's_order": {"agree": 0, "disagree": 0, "too_close_to_tell": 3}, "mean_difference": -0.19, "mean_absolute_difference_as_percent_of_the_mean_size": 6.2, "mean_absolute_difference_in_changes_between_members_as_percent_of_their_mean_size": null}}}, {"quantity": "the energy to take off SiF₄(g), in eV", "methods_and_checks": ["r²SCAN+rVV10. Each value is one local removal from the lowest structure that a search found, with ligands from within 5 Å. What stays behind was only relaxed, so a value is an upper bound, and can jump by several eV between members with the atom that was within reach and how well its hole heals. All the methods share those structures, so their agreement doesn't make such a jump a trend in etching. None has been checked against a measurement. RPBE, rev-vdW-DF2 and HSE06 are single points on the r²SCAN+rVV10 structures and lattice, and of those only rev-vdW-DF2 has dispersion. The cell keeps the untreated lattice, so a modified layer can be strained. Energies have no zero-point, thermal or spin–orbit terms, and none is a barrier."], "members": [{"member": "3.3 per nm², or 1/2 for each (1×1) cell of the unreconstructed face", "note": "Bonds cut: 1 Ge–Si and 1 Si–F. It had 3 of its 4 ligands, and took 1 from other atoms. With the rest in its lowest known form it would be -0.04 eV in r²SCAN+rVV10.", "r²SCAN+rVV10": 1.68, "RPBE": 0.9, "rev-vdW-DF2": 1.37, "HSE06": 1.38}, {"member": "4.9 per nm², or 3/4 for each (1×1) cell of the unreconstructed face", "note": "Bonds cut: 1 Ge–Si and 1 Si–F. It had 3 of its 4 ligands, and took 1 from other atoms.", "r²SCAN+rVV10": 2.22, "RPBE": 1.48, "rev-vdW-DF2": 1.86, "HSE06": 1.96}], "agreement": {"margin": 0.03, "all methods": {"on_each_member's_sign": {"agree": 2, "disagree": 0}, "on_each_pair's_order": {"agree": 1, "disagree": 0}}, "RPBE against r²SCAN+rVV10": {"on_each_member's_sign": {"agree": 2, "disagree": 0}, "on_each_pair's_order": {"agree": 1, "disagree": 0}, "mean_difference": -0.76, "mean_absolute_difference_as_percent_of_the_mean_size": 39.0, "mean_absolute_difference_in_changes_between_members_as_percent_of_their_mean_size": 7.4}, "rev-vdW-DF2 against r²SCAN+rVV10": {"on_each_member's_sign": {"agree": 2, "disagree": 0}, "on_each_pair's_order": {"agree": 1, "disagree": 0}, "mean_difference": -0.335, "mean_absolute_difference_as_percent_of_the_mean_size": 17.2, "mean_absolute_difference_in_changes_between_members_as_percent_of_their_mean_size": 9.3}, "HSE06 against r²SCAN+rVV10": {"on_each_member's_sign": {"agree": 2, "disagree": 0}, "on_each_pair's_order": {"agree": 1, "disagree": 0}, "mean_difference": -0.28, "mean_absolute_difference_as_percent_of_the_mean_size": 14.4, "mean_absolute_difference_in_changes_between_members_as_percent_of_their_mean_size": 7.4}}}]}